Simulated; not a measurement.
{"formula": "K3Fe2Cl9", "space_group": "P-3m1", "property": "band gap", "method": {"name": "HSE06, without phonons or spin–orbit coupling", "program": "dft", "known_error": "In our tests on 44 magnetic insulators of 3d metals, HSE06 missed the measured gap, mostly an edge of absorption, by 0.7 eV on average, and was usually too wide."}, "notes": ["Excitations within a partly filled d shell can absorb light far below this gap.", "The remaining notes are on the crystal's structure and ground state.", "r²SCAN+U+rVV10 can choose the wrong magnetic order, or give one to a crystal that really has none."], "values": {"band_gap_eV": 2.98, "gap_type": "direct", "valence_top_at": "A", "conduction_bottom_at": "A", "least_direct_gap_eV": 2.98, "sizes_of_the_largest_moments_within_atomic_spheres_μB": {"Fe": 4.01, "Cl": 0.14}}, "structure": {"cell": {"a": 6.837, "c": 8.457}, "sites": [["K", "1a", 0, 0, 0], ["K", "2d", "1/3", "2/3", 0.344], ["Fe", "2d", "1/3", "2/3", 0.8145], ["Cl", "3e", 0.5, 0, 0], ["Cl", "6i", 0.1689, 0.8311, 0.6748]], "relaxed_in": "r²SCAN+U+rVV10 (U = 2.5 eV on Fe)", "starting_structure": "a calculated one from the Alexandria database"}, "ground_state": {"method": "r²SCAN+U+rVV10", "program": "dft", "energy_above_hull_meV_per_atom": 2, "band_gap_eV": 2.18, "magnetic_order": "antiferromagnetic"}, "run_times": {"this_property": ["HSE06 single point with band energies (14 atoms, 18 k-points, bands at 2 k-points, spin-polarised): 37 s on 16 vCPUs (AMD EPYC)."]}}